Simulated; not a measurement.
{"formula": "SnSe", "space_group": "Pnma", "property": "point defect", "of": {"defect": "Se vacancy"}, "method": {"name": "r²SCAN+rVV10 supercell at one k-point, searched from several starting structures in PBEsol, corrected for its size, and set against HSE06's band edges", "program": "VASP 6.6.1, with our DFT code for the band edges and the permittivity, and pydefect 0.10.1 for the correction", "known_error": "Seven anion vacancies' levels were 0.6 eV from measured ones on average; formation energies were 0.5 eV off for Schottky and Frenkel pairs, nearly all in halides, and a like calculation of neutral oxygen vacancies was 0.8 eV off."}, "notes": ["Charges from +2 to 0 were calculated, in a supercell of 48 atoms whose images lie 10.0 Å apart. There, at one mean-value k-point, away from Γ, VASP relaxed seven defect structures with PBEsol, and then, with r²SCAN+rVV10, the best at each charge that the defect held. A relaxation stops, often at its first step in the second functional, once it is predicted to gain under 4 meV more in the first or 8 meV in the second, and that gain is counted. One that runs out of steps may have up to 50 meV left. The size correction (after Kumagai and Oba) uses a static permittivity of 26 to 37 by axis."], "caution": "Some of these results are doubtful; see the notes after them.", "values": {"host_band_gap_eV": 1.04, "stable_charges": [2, 0], "further_charges_may_be_stable": true, "transition_levels": [{"charges": "+2/0", "above_valence_band_eV": 0.57, "below_conduction_band_eV": 0.47}], "formation_energy_with_fermi_level_at_valence_band_top_eV": {"+2": 0.36, "+1": 1.19, "0": 1.51}, "formation_energy_with_fermi_level_in_mid_gap_eV": 1.41, "growth_for_these_energies": {"favours_the_defect": "most", "chemical_potentials_from_elements_at_0_K_eV": {"Se": -0.96}, "in_equilibrium_with": ["elemental Sn"]}, "opposite_growth": {"chemical_potentials_from_elements_at_0_K_eV": {"Se": -0.37}, "in_equilibrium_with": ["solid SnSe₂ from the Materials Project"], "adds_to_formation_energy_eV": 0.58}, "capture_of_a_carrier": {"charge_before": 1, "captures": "electron", "zero_phonon_line_eV": 0.73, "relaxation_energy_eV": 0.58, "mean_phonon_energy_meV": 5, "huang_rhys_factor": 121.9, "classical_barrier_to_nonradiative_capture_eV": 0.01, "emission_peak_if_radiative_eV": null, "emission_width_at_300_K_eV": null}}, "structure": {"cell": {"a": 11.528, "b": 4.121, "c": 4.577}, "sites": [["Sn", "4c", 0.1179, 0.25, 0.1162], ["Se", "4c", 0.3536, 0.25, 0.0145]], "relaxed_in": "r²SCAN+rVV10", "starting_structure": "a calculated one from the Open Quantum Materials Database"}, "ground_state": {"method": "r²SCAN+rVV10", "program": "our DFT code", "energy_above_hull_meV_per_atom": 0, "magnetic_order": "none"}, "notes_on_the_results": {"notes": ["Aligned by the mean electrostatic potential, HSE06's valence-band top lies 0.12 eV below r²SCAN+rVV10's, and its conduction-band bottom 0.06 eV above r²SCAN+rVV10's, whose gap is 0.87 eV with the supercell's settings. These values leave out spin–orbit coupling, which narrows the ground state's gap by 0.03 eV. Unless it is said below, a deep level stays put while those edges move, so its depth changes by that edge's shift.", "The level (+2/0) takes more than one electron at once (negative U), and there the charge +1 lies 0.26 eV higher.", "At a charge of +2, its 3 nearest Sn (at first 2.77 Å away) move by 0.4 to 0.6 Å outwards. At a charge of 0, its 3 nearest Sn (at first 2.77 Å away) move about 0.35 Å inwards.", "At a charge of +1 the defect can capture an electron from the conduction-band bottom, which frees 0.73 eV. The atoms then move, by 14.8 amu^½ Å in mass-weighted distance, and give 0.58 eV to phonons, so the emission peaks at 0.15 eV. Of that relaxation, 0.05 eV is the correction for the cell's size, mostly for the ions' polarisation beyond it. The motion and its forces are only those within the cell. By the forces that set off that motion, the phonons' mean energy is 5 meV, and so the Huang–Rhys factor is 122. That makes the band 0.12 eV wide at half its height in the cold, and 0.41 eV at 300 K. The two states' parabolas cross 0.01 eV up, which is the classical barrier to capture without light. Any error in HSE06's gap passes into these energies. This capture is at the level (+1/0), 0.32 eV above the valence-band top and 0.73 eV below the conduction-band bottom. That isn't among the levels above, since the state at a charge of +1 misses being stable by 0.26 eV where it comes nearest. In that state, with one unpaired electron and 31% of the atoms' spin on three Sn, its 3 nearest Sn (at first 2.77 Å away) move by 0.2 to 0.5 Å outwards. Stiff modes rule the phonons' mean energy, so the Huang–Rhys factor is a lower bound. By these energies so much of what the capture frees goes to phonons that it would hardly give light, so its peak and width are only for information. In our tests in GaN, this method's emission peaks were 0.15 to 0.9 eV too low.", "No run was made at a negative charge, since the search stops where PBEsol shows no level of the defect's own for more electrons, so such a state isn't ruled out.", "With the Fermi level at the conduction-band bottom, Sn on Se's site and a distant vacancy of Sn together cost 0.5 eV less, so there this vacancy may turn into such a pair.", "The remaining notes are on the crystal's structure and ground state.", "The crystal's relaxation began in space group Pmc2_1 with 8 atoms in the primitive cell, and ended within 0.03 Å of the higher symmetry of space group Pnma.", "At its size, the gap in r²SCAN+rVV10 is typically 20 to 40% too narrow, by our tests, and can be under half the real one."]}, "run_times": {"this_property": ["Our DFT code, r²SCAN single point, 2 runs (8 atoms): 8 s (48 k-points) and 13 s (192 k-points) on 4 vCPUs (AMD EPYC).", "Our DFT code, r²SCAN single point with band energies, 3 runs (8 atoms, 48 k-points): from 11 s (bands at 27 k-points) to 17 s (bands at 50 k-points) on 4 vCPUs (AMD EPYC), summing to 45 s.", "Our DFT code, HSE06 single point with band energies (8 atoms, 72 k-points, bands at 5 k-points): 94 s on 16 vCPUs (AMD EPYC).", "Our DFT code, r²SCAN single point with band energies (8 atoms, 96 k-points, bands at 4 k-points): 16 s on 4 vCPUs (Intel Xeon).", "Our DFT code, r²SCAN DFPT Γ-point phonons, permittivity and Born charges with their ground state (8 atoms, 100 k-points, 440-point k-mesh for the density and further k-points of its own for the field's response): 2.2 min on 16 vCPUs (AMD EPYC).", "pydefect, finite-size charge corrections, 7 runs: 2 to 8 s each on 4 vCPUs, summing to 31 s.", "Its runs, timed or not, include those on the perfect crystal, and any on an element, but not those behind its hull of competing phases."]}}